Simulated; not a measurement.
{"formula": "NaSrNpCl6", "space_group": "P-31c", "property": "magnetic ordering temperature, exchange couplings and magnons", "method": {"name": "r²SCAN+U (U = 1 eV on Np) fit to collinear orders' energies, with a classical Monte Carlo", "program": "The DFT code and UppASD 6.0.2", "known_error": "Our tests had too few crystals with such spins to give its error."}, "notes": ["These values belong to the calculated collinear order, which may well not be the real one, and another order would have others.", "The couplings are from the energies of collinear orders, with the relaxed crystal held. 9 runs were made, in cells of up to 36 atoms. The k-meshes have 8 to 32 points.", "The remaining notes are on the crystal's structure and ground state.", "The ground state's moments on neptunium are the spins alone, without the orbital moments that spin–orbit coupling brings. The real moments on neptunium, and their order, may be quite different, or they may vanish.", "With spin–orbit coupling a gap in r²SCAN+U is usually too narrow, so it needn't be nearer the real one than the gap without.", "r²SCAN+U can choose the wrong magnetic order, or give one to a crystal that really has none."], "caution": "Some of these results are doubtful; see the notes after them.", "structure": {"cell": {"a": 7.316, "c": 11.871}, "sites": [["Na", "2b", 0, 0, 0], ["Sr", "2c", "1/3", "2/3", 0.25], ["Np", "2d", "2/3", "1/3", 0.25], ["Cl", "12i", 0.0137, 0.3457, 0.6266]], "relaxed_in": "r²SCAN+U (U = 1 eV on Np)", "starting_structure": "a calculated one from the Alexandria database"}, "values": {"curie_temperature_K": null}, "ground_state": {"method": "r²SCAN+U", "program": "dft", "energy_above_hull_meV_per_atom": 73, "magnetic_order": "ferromagnetic", "kind_of_order_is_decided_in_this_method": false}, "notes_on_the_results": {"notes": ["Because of the f moments of Np, none of the figures below is given as a value.", "They are fitted to E = −Σ J e·e over pairs of unit vectors, so a positive J favours parallel spins. There are 2 couplings, out to 7.3 Å, which take in those of longer bonds. The fit misses the energies by 0.00 meV per spin, where those energies span 0.04 meV per spin. The spins are Np 4.0 μB, by the orders' net moments. Spin–orbit coupling is left out, and the functional describes the f moments of Np badly, so what follows may be far from the truth.", "No coupling reaches 0.01 meV, so its spins are as good as free, and there are no values.", "The remaining notes are on the crystal's structure and ground state.", "The magnetic order is undecided, since the lowest states are too close to rank with confidence. The spins lie 7.3 Å or more apart and hardly couple, so they would be paramagnetic at all but the lowest temperatures."]}, "run_times": {"this_property": ["r²SCAN+U single point, 2 runs (18 atoms, 32 k-points, spin-polarised): 27 to 34 s each on 4 vCPUs (AMD EPYC).", "r²SCAN+U single point, 7 runs (36 atoms, spin-polarised): from 17 s (16 k-points) to 37 s (12 k-points) on 16 vCPUs (AMD EPYC), summing to 3.0 min.", "Together these used 52 vCPU-minutes."]}}